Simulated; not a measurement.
{"formula": "LaMg2Pd2", "space_group": "I4/mmm", "property": "relaxed structure and formation energy", "method": {"name": "r²SCAN", "program": "dft", "known_error": "On alloys and other crystals with few anions or none in our tests, it missed measured formation enthalpies by 0.05 eV per atom and volumes by 1.5% on average. Its competing phases and elements may have used any of our builds. Put on one zero, their energies agreed within 0.13 meV per atom in nine of ten, but about one magnetic run in fifty ended in another state."}, "notes": ["A learned potential took the relaxation's first steps, and DFT finished it. No distortion of lower symmetry was looked for, except any that an order of spins or orbitals brings, so the crystal may be unstable against one.", "The hull is built from a list of measured and predicted phases of these elements, in the same method. Most of those were relaxed by a learned potential and then loosely by DFT, which in a few left the potential's cell as it was.", "In our tests the cohesive energies of 22 transition metals missed by 0.4 eV per atom on average, and a compound carries its elements' errors in proportion.", "The states at the Fermi level are averaged over about 0.1 eV.", "The formation energy is relative to double hcp La, hcp Mg and fcc Pd (ferromagnetic in r²SCAN, unlike the real metal; the moments lower that metal by about 10 meV per Pd atom).", "Our list of phases has no other structure of this formula, so none was compared."], "values": {"formation_energy_eV_per_atom": -0.663, "energy_above_hull_meV_per_atom": 19, "cohesive_energy_eV_per_atom": 3.77, "band_gap_eV": 0.0, "states_at_fermi_level_per_eV_per_atom": 0.45, "unenhanced_sommerfeld_coefficient_mJ_per_K2_per_mol_of_atoms": 1.05, "density_g_per_cm3": 6.19, "volume_Å3_per_atom": 21.49, "magnetic_order": "none", "dimensions_of_bonding": 3, "is_polar": false, "nearest_neighbours_Å": {"Mg–Pd": 2.71, "La–Pd": 3.25}, "neighbours": {"La": "8 Pd at 3.25 Å and 8 Mg at 3.73 Å", "Mg": "4 Pd at 2.71 Å, 4 Mg at 2.95 Å and 4 La at 3.73 Å", "Pd": "4 Mg at 2.71 Å, 1 Pd at 2.73 Å and 4 La at 3.25 Å"}, "lowest_mixture_of_other_formulas": [{"formula": "LaMgPd", "space_group": "P-62m", "share_of_atoms": 0.6, "formation_energy_eV_per_atom": -0.659, "structure_is_from": "the Materials Project"}, {"formula": "MgPd", "space_group": "Pm-3m", "share_of_atoms": 0.4, "formation_energy_eV_per_atom": -0.717, "structure_is_from": "the Materials Project"}], "energy_above_that_mixture_meV_per_atom": 19}, "structure": {"cell": {"a": 4.167, "c": 12.376}, "sites": [["La", "2a", 0, 0, 0], ["Mg", "4d", 0, 0.5, 0.25], ["Pd", "4e", 0, 0, 0.3899]], "relaxed_in": "r²SCAN", "before_relaxation": {"source": "a calculated one from the Alexandria database", "space_group": "I4/mmm", "cell": {"a": 4.181, "c": 12.464}, "sites": [["La", "2a", 0, 0, 0], ["Mg", "4d", 0, 0.5, 0.25], ["Pd", "4e", 0, 0, 0.3901]]}}, "notes_on_the_results": {"notes": ["The relaxed crystal is itself among the listed phases, one from Alexandria.", "No lower state came from starting with parallel or opposed spins."]}, "run_times": {"relaxation_and_ground_state": ["The learned potential PET-MAD, first guess at the structure, which DFT may not use (5 atoms): 14 s on 4 vCPUs (AMD EPYC).", "r²SCAN single point, 8 runs: from 4 s (5 atoms, 288 k-points, light settings) to 17 s (10 atoms, 144 k-points, spin-polarised, light settings) on 4 vCPUs (AMD EPYC), summing to 75 s.", "r²SCAN single point (10 atoms, 144 k-points, spin-polarised, light settings): 6 s on 16 vCPUs (AMD EPYC).", "r²SCAN relaxation (5 atoms, 400 k-points, 4 steps): 12 s on 4 vCPUs (AMD EPYC).", "r²SCAN single point with band energies (5 atoms, 400 k-points, bands at 184 k-points): 12 s on 4 vCPUs (AMD EPYC).", "Together these used 9.1 vCPU-minutes."]}}